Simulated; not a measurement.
{"formula": "Pd6Zn3In", "space_group": "P2_1/m", "property": "plasma frequency and Fermi velocity", "method": {"name": "r²SCAN", "program": "The DFT code and BoltzTraP2 26.3.1", "known_error": "In our tests on 28 metals, its plasma frequencies missed the measured ones by 13% in the median and were mostly too high, most of all in the magnets Fe and FeSn, at 1.7 and 2.6 times the measured."}, "notes": ["BoltzTraP2 interpolated the bands from 3968 irreducible k-points. The sums over the Fermi surface are at 300 K, without spin–orbit coupling. The plasma frequency is Drude's, unscreened. All electrons are taken to have one mean free path λ, which isn't calculated. Correlations that make electrons heavier are left out."], "values": {"plasma_frequency_eV": 5.35, "rms_fermi_velocity_1e5_m_per_s": 7.86, "resistivity_times_mean_free_path_1e-16_ohm_m2": 14.0, "lowest_plasma_frequency_eV": 4.76, "highest_plasma_frequency_eV": 6.08, "resistivity_times_mean_free_path_along_best_axis_1e-16_ohm_m2": 11.0, "resistivity_times_mean_free_path_along_worst_axis_1e-16_ohm_m2": 17.4}, "structure": {"cell": {"a": 8.125, "b": 4.11, "c": 8.939, "beta": 97.07}, "sites": [["Pd", "2e", 0.0341, 0.25, 0.3983], ["Pd", "2e", 0.2332, 0.25, 0.9828], ["Pd", "2e", 0.3424, 0.25, 0.2942], ["Pd", "2e", 0.436, 0.25, 0.5908], ["Pd", "2e", 0.6693, 0.25, 0.215], ["Pd", "2e", 0.8779, 0.25, 0.8091], ["Zn", "2e", 0.1505, 0.25, 0.6862], ["Zn", "2e", 0.747, 0.25, 0.5213], ["Zn", "2e", 0.9522, 0.25, 0.1039], ["In", "2e", 0.5606, 0.25, 0.8865]], "relaxed_in": "r²SCAN", "starting_structure": "a calculated one from the Alexandria database"}, "ground_state": {"method": "r²SCAN", "program": "dft", "energy_above_hull_meV_per_atom": 24, "magnetic_order": "none"}, "notes_on_the_results": {"notes": ["The plasma frequency is 6.08 eV at 13° from [101], 5.13 along b and 4.76 at 7° from [10−1], with a root mean square of 5.35. On their own k-mesh, these sums have 0.26 states per eV and atom at the Fermi level.", "The resistivity times λ is 11.0 × 10⁻¹⁶ Ω m² at 14° from [101], 15.2 along b and 17.4 at 9° from [10−1], with a harmonic mean of 14.0."]}, "run_times": {"this_property": ["r²SCAN single point with band energies, 17 runs (20 atoms, 150 k-points): from 43 s (bands at 77 k-points) to 2.1 min (bands at 320 k-points) on 16 vCPUs, summing to 24 min.", "BoltzTraP2, band interpolation and Boltzmann transport, 4 runs (20 atoms, 8 bands): from 4 s (77 irreducible k-points) to 13 s (1,446 irreducible k-points) on 4 vCPUs (AMD EPYC), summing to 29 s.", "BoltzTraP2, band interpolation and Boltzmann transport (20 atoms, 8 bands, 3,968 irreducible k-points): 47 s on 32 vCPUs (AMD EPYC).", "Together these used 6.8 vCPU-hours."]}}